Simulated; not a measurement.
{"formula": "InSbCl6", "space_group": "P3", "property": "effective masses", "method": {"name": "r²SCAN+rVV10 without spin–orbit coupling or phonons, as the bare bands' conductivity masses, averaged over each edge's carriers at 300 K", "program": "The DFT code and BoltzTraP2 26.3.1", "known_error": "In our tests against HSE06 with spin–orbit coupling, r²SCAN's mean masses were 8% off for the electrons of 12 semiconductors and 13% off for the holes of nine, which were mostly too light."}, "notes": ["A carrier's mass is the harmonic mean over directions.", "The distance to the next band is the least at one k-point, among the states within 0.1 eV of the edge.", "The remaining notes are on the crystal's structure and ground state.", "The crystal's structure is within 0.1 Å of space group P312.", "The gap of a halide in r²SCAN+rVV10 is typically 25 to 35% too narrow, by our tests."], "caution": "The crystal's structure or ground state is in some doubt; see the notes after the results.", "structure": {"cell": {"a": 6.58, "c": 5.986}, "sites": [["In", "1a", 0, 0, 0], ["Sb", "1b", "1/3", "2/3", 0.0006], ["Cl", "3d", 0.0026, 0.6868, 0.2434], ["Cl", "3d", 0.0088, 0.3187, 0.7545]], "relaxed_in": "r²SCAN+rVV10", "starting_structure": "a calculated one from the Open Quantum Materials Database"}, "values": {"electron_mass_mₑ": 0.85, "electron_masses_by_direction_mₑ": {"in the ab plane": 0.9, "along c": 0.77}, "electron_density_of_states_mass_mₑ": 0.82, "effective_density_of_conduction_states_at_300_K_per_cm3": 1.9e+19, "conduction_bottom_at": "Γ", "distance_to_the_next_conduction_band_eV": 0.39, "hole_mass_mₑ": 2.0, "hole_masses_by_direction_mₑ": {"in the ab plane": 2.8, "along c": 1.3}, "hole_density_of_states_mass_mₑ": 2.1, "effective_density_of_valence_states_at_300_K_per_cm3": 7.8e+19, "valence_top_at": "A", "distance_to_the_next_valence_band_eV": 1.25}, "ground_state": {"method": "r²SCAN+rVV10", "program": "dft", "energy_above_hull_meV_per_atom": 51, "magnetic_order": "none"}, "notes_on_the_results": {"notes": ["The remaining notes are on the crystal's structure and ground state.", "The crystal's relaxation began in space group P1 with 8 atoms in the primitive cell, and ended within 0.03 Å of the higher symmetry of space group P3.", "Started from a learned potential's guess instead, DFT relaxes the crystal into another form, with space group P1 and 27.91 Å³ per atom, which is 4 meV per atom lower."]}, "run_times": {"this_property": ["r²SCAN+rVV10 single point with band energies, 5 runs (8 atoms, 48 k-points): from 14 s (bands at 220 k-points) to 24 s (bands at 320 k-points) on 16 vCPUs (Intel Xeon), summing to 92 s.", "BoltzTraP2, band interpolation and Boltzmann transport (8 atoms, 3 bands, 629 irreducible k-points): 11 s on 4 vCPUs (AMD EPYC).", "Together these used 25 vCPU-minutes."]}}